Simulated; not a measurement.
{"formula": "FeNi9Cu2", "space_group": "P4/mmm", "property": "plasma frequency and Fermi velocity", "method": {"name": "r²SCAN", "program": "The DFT code and BoltzTraP2 26.3.1", "known_error": "In our tests on 28 metals, its plasma frequencies missed the measured ones by 13% in the median and were mostly too high, most of all in the magnets Fe and FeSn, at 1.7 and 2.6 times the measured."}, "notes": ["BoltzTraP2 interpolated the bands from 371 irreducible k-points. The sums over the Fermi surface are at 300 K, without spin–orbit coupling. The plasma frequency is Drude's, unscreened. All electrons are taken to have one mean free path λ, which isn't calculated. Correlations that make electrons heavier are left out.", "These are the figures of the magnetic order that is given, and can change much with that order.", "The remaining notes are on the crystal's structure and ground state.", "r²SCAN puts the magnetic metals Cr, Fe and Co too low in energy beside many of their compounds, so one that has been made can seem unstable, most of all where that element is among its competing phases.", "r²SCAN can give a metal moments that are too large, or that the real one lacks, and can choose the wrong order."], "structure": {"cell": {"a": 3.506, "c": 10.489}, "sites": [["Fe", "1a", 0, 0, 0], ["Ni", "1c", 0.5, 0.5, 0], ["Ni", "2e", 0, 0.5, 0.5], ["Ni", "2h", 0.5, 0.5, 0.333], ["Ni", "4i", 0, 0.5, 0.1658], ["Cu", "2g", 0, 0, 0.3342]], "relaxed_in": "r²SCAN", "starting_structure": "a calculated one from the Alexandria database"}, "values": {"plasma_frequency_eV": 5.66, "rms_fermi_velocity_1e5_m_per_s": 4.4, "resistivity_times_mean_free_path_1e-16_ohm_m2": 9.13, "lowest_plasma_frequency_eV": 5.6, "highest_plasma_frequency_eV": 5.78, "resistivity_times_mean_free_path_along_best_axis_1e-16_ohm_m2": 9.01, "resistivity_times_mean_free_path_along_worst_axis_1e-16_ohm_m2": 9.19, "spin_polarisation_of_current_percent": 68}, "ground_state": {"method": "r²SCAN", "program": "dft", "energy_above_hull_meV_per_atom": 36, "magnetic_order": "ferromagnetic"}, "notes_on_the_results": {"notes": ["The plasma frequency is 5.60 eV in the ab plane and 5.78 along c, with a root mean square of 5.66.", "The resistivity times λ is 9.19 × 10⁻¹⁶ Ω m² in the ab plane and 9.01 along c, with a harmonic mean of 9.13.", "The mean plasma frequency is 5.18 eV for the majority spin and 2.27 eV for the minority spin, which add in squares. In these sums the two spins have 0.15 and 0.53 states per eV and atom, with root-mean-square velocities of 8.53 and 2.01 × 10⁵ m/s. With one relaxation time, the current's spin polarisation is 68%, in favour of the majority spin."]}, "run_times": {"this_property": ["r²SCAN single point with band energies, 8 runs (12 atoms, 726 k-points, spin-polarised): from 21 s (bands at 72 k-points) to 40 s (bands at 160 k-points) on 16 vCPUs (AMD EPYC), summing to 3.9 min.", "BoltzTraP2, band interpolation and Boltzmann transport, 3 runs (12 atoms): from 52 s (25 bands, 72 irreducible k-points) to 60 s (26 bands, 164 irreducible k-points) on 4 vCPUs (Intel Xeon), summing to 2.8 min.", "Together these used 73 vCPU-minutes."]}}